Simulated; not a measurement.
{"formula": "Fe8O9", "space_group": "P-1", "property": "band gap", "method": {"name": "HSE06, without phonons or spin–orbit coupling", "program": "dft", "known_error": "In our tests on 44 magnetic insulators of 3d metals, HSE06 missed the measured gap, mostly an edge of absorption, by 0.7 eV on average, and was usually too wide."}, "notes": ["Those differ slightly, which adds to the error of any difference between the runs, and can by itself fail a check.", "Whether the gap is direct is judged in the zone of the magnetic cell, which is twice as large as the crystal's primitive cell and folds its bands.", "The remaining notes are on the crystal's structure and ground state.", "r²SCAN+U can choose the wrong magnetic order, or give one to a crystal that really has none."], "caution": "The crystal's structure or ground state is in some doubt; see the notes after the results.", "structure": {"cell": {"a": 6.1, "b": 6.777, "c": 9.145, "alpha": 103.23, "beta": 90.32, "gamma": 102.65}, "sites": [["Fe", "1a", 0, 0, 0], ["Fe", "1d", 0.5, 0, 0], ["Fe", "2i", 0.006, 0.0093, 0.3306], ["Fe", "2i", 0.1641, 0.6582, 0.4374], ["Fe", "2i", 0.1685, 0.6723, 0.779], ["Fe", "2i", 0.1719, 0.6542, 0.1122], ["Fe", "2i", 0.3368, 0.335, 0.8885], ["Fe", "2i", 0.3409, 0.3334, 0.5586], ["Fe", "2i", 0.4879, 0.0194, 0.3329], ["O", "2i", 0.061, 0.3446, 0.0535], ["O", "2i", 0.0681, 0.3364, 0.7216], ["O", "2i", 0.0814, 0.3452, 0.4113], ["O", "2i", 0.2197, 0.9689, 0.1608], ["O", "2i", 0.2363, 0.9892, 0.5076], ["O", "2i", 0.2687, 0.0143, 0.8436], ["O", "2i", 0.3891, 0.6692, 0.6029], ["O", "2i", 0.3929, 0.652, 0.9563], ["O", "2i", 0.4092, 0.6929, 0.2902]], "relaxed_in": "r²SCAN+U (U = 2.5 eV on Fe)", "starting_structure": "a calculated one from the Materials Project"}, "values": {"band_gap_eV": 1.83, "gap_type": "direct", "least_direct_gap_eV": 1.83, "sizes_of_the_largest_moments_within_atomic_spheres_μB": {"Fe": 4.0, "O": 0.17}}, "ground_state": {"method": "r²SCAN+U", "program": "dft", "energy_above_hull_meV_per_atom": 46, "band_gap_eV": 1.34, "magnetic_order": "antiferromagnetic"}, "notes_on_the_results": {"notes": ["The remaining notes are on the crystal's structure and ground state.", "The crystal's relaxation began in space group P1 with 34 atoms in the primitive cell, and ended within 0.03 Å of the higher symmetry of space group P-1.", "The lowest calculated mixture of competing phases rests on the fitted energy of Fe, with which that metal's compounds are usually off by 0.1 eV for each of its atoms, and seldom by over 0.3. Alloys and other metal-rich compounds of Fe are left out in r²SCAN+U, and one of them might lower the mixture."]}, "run_times": {"this_property": ["HSE06 single point with band energies (68 atoms, 9 k-points, bands at 3 k-points, spin-polarised): 4.0 min on 32 vCPUs (AMD EPYC).", "PBEsol+U single point, 2 runs (68 atoms, 9 k-points, spin-polarised): 24 to 58 s each on 16 vCPUs (AMD EPYC).", "PBEsol+U search for the lowest filling of the orbitals (68 atoms, 9 k-points, spin-polarised, light settings): 15 min on 16 vCPUs (AMD EPYC).", "HSE06 single point with band energies (68 atoms, 9 k-points, bands at 3 k-points, spin-polarised): 50 min on 32 vCPUs (AMD EPYC).", "Together these used 33 vCPU-hours."]}}